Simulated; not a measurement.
{"formula": "Li2SnS3", "space_group": "C2/c", "property": "spin–orbit splittings at the band edges", "method": {"name": "r²SCAN with spin–orbit coupling", "program": "dft", "known_error": "In our tests on 11 semiconductors with no atom heavier than tellurium, r²SCAN's split-off energies were typically 5% under the measured ones (in Carrier and Wei, arXiv:cond-mat/0403409), while its gaps are usually too narrow, and its spin splittings have had only one test against measurement (Sakano et al., arXiv:1205.3005)."}, "notes": ["The bands, and so the gap, were made self-consistent with spin–orbit coupling, with no atom moved.", "The crystal has an inversion, which with time reversal keeps every level twofold, so no band's spins are split.", "Coordinates of k are in the reciprocal axes of the conventional cell.", "The remaining notes are on the crystal's structure and ground state.", "The crystal lies 8 meV per atom above another structure of this formula, one built by analogy with a form of Li₂SnSe₃, in space group Cc.", "A real form can lie above another if it is made at high pressure or temperature. DFT can also misrank two forms, as r²SCAN puts rutile above anatase, and hcp Co above bcc.", "The gap in r²SCAN is typically 20 to 30% too narrow, by our tests."], "values": {"r²SCAN_gap_without_the_coupling_eV": 1.81, "r²SCAN_gap_with_the_coupling_eV": 1.81, "valence_top_at": "near k = (0.14, 0.42, −0.25)", "conduction_bottom_at": "zone-boundary point k = (0, 1, 0)", "valence_spin_splitting_meV": 0, "valence_spin_splitting_coefficient_α_eV_Å": 0, "conduction_spin_splitting_meV": 0, "conduction_spin_splitting_coefficient_α_eV_Å": 0}, "measured": ["Measured: band gap 2.38 eV (monoclinic).", "Measured: band gap 2.38 eV."], "structure": {"cell": {"a": 6.42, "b": 11.128, "c": 12.447, "beta": 99.88}, "sites": [["Li", "4c", 0.25, 0.25, 0], ["Li", "4e", 0, 0.5827, 0.25], ["Li", "8f", 0.2432, 0.0852, 0.5], ["Sn", "4e", 0, 0.2501, 0.25], ["Sn", "4e", 0, 0.9165, 0.25], ["S", "8f", 0.1119, 0.0828, 0.1306], ["S", "8f", 0.1346, 0.4079, 0.1287], ["S", "8f", 0.1351, 0.2424, 0.6305]], "relaxed_in": "r²SCAN", "starting_structure": "a measured one from the Crystallography Open Database"}, "ground_state": {"method": "r²SCAN", "program": "dft", "energy_above_hull_meV_per_atom": 8, "magnetic_order": "none"}, "notes_on_the_results": {"notes": ["Without the coupling, neither edge is a threefold level that lies clear of the other bands, so no split-off energy is given."]}, "run_times": {"this_property": ["r²SCAN+SOC single point with band energies (24 atoms, 24 k-points, with a search for the band edges over many further k-points): 35 s on 16 vCPUs (AMD EPYC)."]}}